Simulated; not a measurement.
{"formula": "Cr4MnGa", "space_group": "C2/m", "property": "electric field gradients and quadrupole couplings", "method": {"name": "r²SCAN", "program": "dft", "known_error": "In our tests on 74 crystals, none a known magnet or with a U, 83 quadrupole couplings lay typically 10% from the measured ones, but small ones can be far off, and in four salts with nearly degenerate d orbitals Fe's Mössbauer splittings were mostly 1.6 to 3 times too large."}, "notes": ["The gradients are for atoms at rest. Vzz is the tensor's principal value of largest size. A coupling is the size of eQVzz/h, for the isotope's tabulated quadrupole moment Q (Stone, IAEA, INDC(NDS)-0833, 2021). A site's number counts its element's sites in the structure's order.", "The gradients are those of the magnetic state, whose order, uneven filling of the orbitals or slight distortion can give a site a gradient or an asymmetry that the structure's symmetry forbids. Where it makes a site's atoms differ, the largest is given. An NQR line leaves out the hyperfine field of that order, which would split it.", "The remaining notes are on the crystal's structure and ground state.", "r²SCAN puts the magnetic metals Cr, Fe and Co too low in energy beside many of their compounds, so one that has been made can seem unstable, most of all where that element is among its competing phases.", "r²SCAN can give a metal moments that are too large, or that the real one lacks, and can choose the wrong order.", "r²SCAN's large moments on Cr made several metals' volumes over 5% too large in our tests."], "caution": "Some of these results are doubtful; see the notes after them.", "values": {"sites": {"Cr1": {"Vzz_1e21_V_per_m2": 0.76, "asymmetry": 0.42, "isotope": "53Cr", "quadrupole_coupling_size_MHz": 2.77, "highest_NQR_line_MHz": 1.43}, "Cr2": {"Vzz_1e21_V_per_m2": -1.2, "asymmetry": 0.61, "isotope": "53Cr", "quadrupole_coupling_size_MHz": 4.34, "highest_NQR_line_MHz": 2.3}, "Mn": {"Vzz_1e21_V_per_m2": 1.69, "asymmetry": 0.14, "isotope": "55Mn", "quadrupole_coupling_size_MHz": 13.5, "highest_NQR_line_MHz": 4.03}, "Ga": {"Vzz_1e21_V_per_m2": -0.69, "asymmetry": 0.83, "Vzz_axis": "along b", "isotope": "69Ga", "quadrupole_coupling_size_MHz": 2.86, "highest_NQR_line_MHz": 1.59}}}, "structure": {"cell": {"a": 8.983, "b": 4.233, "c": 5.192, "beta": 124.51}, "sites": [["Cr", "4i", 0.3274, 0, 0.1545], ["Cr", "4i", 0.3391, 0, 0.6643], ["Mn", "2a", 0, 0, 0], ["Ga", "2c", 0, 0, 0.5]], "relaxed_in": "r²SCAN", "starting_structure": "a calculated one from the Alexandria database"}, "ground_state": {"method": "r²SCAN", "program": "dft", "energy_above_hull_meV_per_atom": 51, "magnetic_order": "antiferromagnetic"}, "notes_on_the_results": {"notes": ["By Löwdin's projections, Ga's p orbital along the axis of Vzz holds 0.97 electrons, and the two across it 0.96 each on average. These counts move charge from anions to cations, so they compare only between sites with like neighbours, and to about 0.03 electron. In our tests an imbalance of under 0.2 electron followed the gradient poorly.", "At Cr1, Cr2 and Mn, a coarser mesh of k-points may change the gradient by up to a quarter, or by 0.04 × 10²¹ V/m² where it is small.", "Where the asymmetry is near 1, Vzz's sign and axis say little."]}, "run_times": {"this_property": ["r²SCAN single point with electric field gradients, 2 runs (12 atoms, spin-polarised): 31 s (540 k-points) and 67 s (1,176 k-points) on 16 vCPUs (AMD EPYC).", "r²SCAN single point (12 atoms, 540 k-points, spin-polarised): 41 s on 16 vCPUs (AMD EPYC).", "Together these used 37 vCPU-minutes."]}}